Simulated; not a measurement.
{"formula": "Pb3CuO4", "space_group": "Cmcm", "property": "band gap", "method": {"name": "HSE06, without phonons or spin–orbit coupling, but for the values that name the coupling", "program": "dft", "known_error": "In our tests on nine magnetic oxides of copper, HSE06's gap was always wider than the measured one, by 1.4 eV on average."}, "notes": ["Whether the gap is direct is judged in the zone of the magnetic cell, which is twice as large as the crystal's primitive cell and folds its bands.", "Excitations within a partly filled d shell can absorb light far below this gap.", "That is with the moments along c, and is only an estimate, since a magnet's band edges may be other states in the two methods.", "The remaining notes are on the crystal's structure and ground state.", "r²SCAN binds monovalent Cu in oxides too weakly against divalent Cu and the metal, by about 0.1 eV for each Cu atom in our test against measurement. So it makes Cu₂O unstable against CuO and Cu, though the real one is stable.", "r²SCAN+rVV10 can choose the wrong magnetic order, or give one to a crystal that really has none."], "values": {"band_gap_eV": 2.6, "gap_type": "indirect", "least_direct_gap_eV": 2.67, "band_gap_with_spin_orbit_eV": 2.59, "sizes_of_the_largest_moments_within_atomic_spheres_μB": {"Cu": 0.68}}, "structure": {"cell": {"a": 3.933, "b": 21.225, "c": 7.74}, "sites": [["Pb", "4c", 0, 0.0473, 0.25], ["Pb", "8f", 0, 0.3351, 0.5067], ["Cu", "4c", 0, 0.9032, 0.25], ["O", "4c", 0, 0.3909, 0.25], ["O", "4c", 0, 0.6041, 0.25], ["O", "8f", 0, 0.1079, 0.5059]], "relaxed_in": "r²SCAN+rVV10", "starting_structure": "a calculated one from the Alexandria database"}, "ground_state": {"method": "r²SCAN+rVV10", "program": "dft", "energy_above_hull_meV_per_atom": 79, "band_gap_eV": 1.09, "band_gap_with_spin_orbit_eV": 1.08, "magnetic_order": "antiferromagnetic"}, "notes_on_the_results": {"notes": ["The gap with spin–orbit coupling is HSE06's, less the 0.01 eV that the coupling takes from the gap in r²SCAN+rVV10 on this structure.", "The remaining notes are on the crystal's structure and ground state.", "The crystal's relaxation began in space group Pmmn with 16 atoms in the primitive cell, and didn't keep that symmetry."]}, "run_times": {"this_property": ["HSE06 single point with band energies (32 atoms, 12 k-points, bands at 8 k-points, spin-polarised): 2.0 min on 32 vCPUs (Intel Xeon)."]}}